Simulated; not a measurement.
{"formula": "KAcPtO3", "space_group": "C2/m", "property": "relaxed structure and formation energy", "method": {"name": "r²SCAN", "program": "dft", "known_error": "On oxides and halides in our tests, it missed measured formation enthalpies by 0.07 eV per atom and volumes by 1% on average."}, "notes": ["A learned potential took the relaxation's first steps, and DFT finished it. No distortion of lower symmetry was looked for, except any that an order of spins or orbitals brings, so the crystal may be unstable against one.", "The values with spin–orbit coupling rest on a further run, with no atom moved. All the others leave it out.", "The hull is built from a list of measured and predicted phases of these elements, in the same method. Most of those were relaxed by a learned potential and then loosely by DFT, which in a few left the potential's cell as it was.", "In our tests the cohesive energies of 22 transition metals missed by 0.4 eV per atom on average, and a compound carries its elements' errors in proportion.", "A label such as O1 counts that element's sites, in the structure's order.", "The formation energy is relative to bcc K, fcc Pt, fcc Ac and O₂ molecules.", "Our list of phases has no other structure of this formula, so none was compared.", "Actinium has no stable isotope, so this crystal is radioactive."], "caution": "Some of these results are doubtful; see the notes after them.", "values": {"formation_energy_eV_per_atom": -2.12, "energy_above_hull_meV_per_atom": 28, "cohesive_energy_eV_per_atom": 5.22, "band_gap_eV": 0.76, "gap_is_direct": false, "least_direct_gap_eV": 1.47, "density_g_per_cm3": 8.27, "volume_Å3_per_atom": 17.04, "magnetic_order": "none", "formation_energy_with_spin_orbit_eV_per_atom": -2.115, "band_gap_with_spin_orbit_eV": 0.82, "least_direct_gap_with_spin_orbit_eV": 1.47, "dimensions_of_bonding": 3, "is_polar": false, "nearest_neighbours_Å": {"Pt–O": 2.03, "Ac–O": 2.48, "K–O": 2.81}, "neighbours": {"K": "7 O at 2.81 to 2.97 Å", "Pt": "4 O (2 at 2.03, 1 at 2.07 and 1 at 2.08 Å) [PtO₄ square]", "Ac": "7 O at 2.48 to 2.72 Å", "O1": "2 Pt at 2.03 Å (166° apart), 2 Ac at 2.52 and 2.55 Å and 2 K at 2.91 and 2.95 Å", "O2": "1 Pt at 2.08 Å, 3 Ac (1 at 2.48 and 2 at 2.72 Å) and 2 K at 2.97 Å", "O3": "1 Pt at 2.07 Å, 2 Ac at 2.57 Å and 3 K (1 at 2.81 and 2 at 2.91 Å)"}, "shortest_distances_of_other_pairs_Å": {"Pt–Ac": 3.36, "K–Pt": 3.38, "Pt–Pt": 3.62, "K–K": 3.65, "K–Ac": 3.7, "Ac–Ac": 3.96}, "lowest_mixture_of_other_formulas": [{"formula": "K3Pt2O4", "space_group": "Cmcm", "share_of_atoms": 0.5, "formation_energy_eV_per_atom": -1.209, "structure_is_from": "the Materials Project"}, {"formula": "Ac4PtO7", "space_group": "C2/m", "share_of_atoms": 0.333, "formation_energy_eV_per_atom": -3.129, "structure_is_from": "Alexandria"}, {"formula": "Ac2O3", "space_group": "P-3m1", "share_of_atoms": 0.139, "formation_energy_eV_per_atom": -3.6, "structure_is_from": "the Materials Project"}, {"formula": "Pt", "share_of_atoms": 0.028}], "energy_above_that_mixture_meV_per_atom": 28}, "structure": {"cell": {"a": 13.803, "b": 4.029, "c": 7.683, "beta": 106.8}, "sites": [["K", "4i", 0.138, 0, 0.0649], ["Pt", "4i", 0.4939, 0, 0.7321], ["Ac", "4i", 0.1512, 0, 0.5907], ["O", "4i", 0.0071, 0, 0.3014], ["O", "4i", 0.337, 0, 0.6407], ["O", "4i", 0.3501, 0, 0.2022]], "relaxed_in": "r²SCAN", "before_relaxation": {"source": "a calculated one from the Alexandria database", "space_group": "C2/m", "cell": {"a": 13.887, "b": 4.051, "c": 7.861, "beta": 106.39}, "sites": [["K", "4i", 0.1393, 0, 0.0637], ["Pt", "4i", 0.4933, 0, 0.7296], ["Ac", "4i", 0.151, 0, 0.5885], ["O", "4i", 0.0074, 0, 0.3094], ["O", "4i", 0.3358, 0, 0.6393], ["O", "4i", 0.3501, 0, 0.2076]]}}, "notes_on_the_results": {"notes": ["Through its 4 O, Pt shares edges with 4 Ac, and corners with 2 Pt (Pt–O–Pt 166°) and 1 Ac. Through its 7 O, Ac shares edges with 4 Pt and 5 Ac, and a corner with 1 Pt. That count leaves out K.", "No moments survive from a start with parallel spins.", "The band gap is indirect, from the zone-boundary point k = (0.5, 0.5, 0) to the zone-boundary point k = (1, 0, 0). The least direct gap lies at the zone-boundary point k = (1, 0, 0). Here k is in the reciprocal axes of the conventional cell.", "In our tests on compounds of Rh, Ir, Pd, Pt or Au with oxygen or a halogen, so narrow a gap in r²SCAN was typically 45 to 65% narrower than HSE06's, which may itself be too wide."]}, "run_times": {"relaxation_and_ground_state": ["The learned potential PET-MAD, first guess at the structure, which DFT may not use (12 atoms): 12 s on 4 vCPUs (AMD EPYC).", "r²SCAN single point, 3 runs (12 atoms): from 35 s (72 k-points) to 47 s (60 k-points, spin-polarised) on 4 vCPUs (Intel Xeon), summing to 2.0 min.", "r²SCAN single point (12 atoms, 288 k-points): 17 s on 16 vCPUs (Intel Xeon).", "r²SCAN relaxation (12 atoms, 108 k-points, 9 steps): 73 s on 16 vCPUs (Intel Xeon).", "r²SCAN single point with band energies (12 atoms, 108 k-points, bands at 174 k-points): 26 s on 16 vCPUs (Intel Xeon).", "r²SCAN single point with band energies (12 atoms, 108 k-points, bands at 37 k-points): 46 s on 4 vCPUs (Intel Xeon).", "r²SCAN+SOC single point with band energies (12 atoms, 72 k-points, bands at 11 k-points): 36 s on 16 vCPUs (Intel Xeon).", "Together these used 52 vCPU-minutes."]}}